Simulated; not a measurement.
{"formula": "Ca3Ga2GeSi", "space_group": "Imm2", "property": "orbital make-up of the electronic states", "method": {"name": "r²SCAN, with Löwdin's projections of the states", "program": "our DFT code", "known_error": "In our tests on 61 crystals, our DFT code and VASP agreed within 0.05 eV on a centre and 1 point on a share nine times in ten, but another choice of orbitals often changes a share by 10 to 60% of itself, and typically moves a centre by 0.1 eV, or by 0.3 for an early metal's d and 0.7 for a metal's p."}, "notes": ["Our DFT code projects the states on free atoms' orbitals, made orthogonal by Löwdin's method, and our own script averages over energy, so counts and shares are approximate.", "A shell's centre is the mean energy of the middle 80% of its filled states, over all its element's atoms, and its marks are the means around their 10% and 90% points. Its count includes its share of the bonds, so a formally empty shell has one too.", "Energies are from the Fermi level, and states are counted down to −17 eV. A shell may have gaps between its marks, so its centre is a mean and needn't be a level. Weight in a distant band can pull a mark far out, and the centre too.", "Densities of states are of both spins, and are converged to about 5%, except beside narrow peaks and in dips. Those at the Fermi level are averaged over about 0.1 eV, so beside a steep edge they take in its tail.", "The rest of the states lies in shells that aren't named, such as most elements' outer s, or in no orbital, as between the atoms. Most metals' empty p shells aren't projected on, so their neighbours' counts and shares take in part of that weight.", "The empty d shell of Ca is projected on for the shares, and not for the counts.", "The d shell of Ca is wide enough to take in part of the neighbours' states, so its weight at the Fermi level can be too high."], "structure": {"cell": {"a": 4.057, "b": 4.506, "c": 18.191}, "sites": [["Ca", "2a", 0, 0, 0], ["Ca", "2a", 0, 0, 0.3683], ["Ca", "2b", 0, 0.5, 0.6832], ["Ga", "2b", 0, 0.5, 0.117], ["Ga", "2b", 0, 0.5, 0.2495], ["Ge", "2a", 0, 0, 0.8285], ["Si", "2a", 0, 0, 0.5417]], "relaxed_in": "r²SCAN", "starting_structure": "a calculated one from the Open Quantum Materials Database"}, "values": {"filled_shells": {"Ga 4s": {"electrons_per_atom": 1.1, "centre_eV": -7.19, "lower_mark_eV": -9.9, "upper_mark_eV": -3.4}, "Ga 4p": {"electrons_per_atom": 2.7, "centre_eV": -3.08, "lower_mark_eV": -8.1, "upper_mark_eV": -0.7}, "Ge 4s": {"electrons_per_atom": 1.5, "centre_eV": -8.51, "lower_mark_eV": -10.1, "upper_mark_eV": -4.4}, "Ge 4p": {"electrons_per_atom": 3.7, "centre_eV": -2.29, "lower_mark_eV": -5.1, "upper_mark_eV": -1.0}, "Si 3p": {"electrons_per_atom": 3.7, "centre_eV": -2.33, "lower_mark_eV": -5.2, "upper_mark_eV": -1.0}}, "states_at_the_fermi_level_per_eV_per_atom": 0.24, "mean_states_per_eV_per_atom_in_ranges_from_the_fermi_level": {"−1.5 to 0 eV": 0.39, "−0.3 to 0 eV": 0.25, "0 to 0.3 eV": 0.23, "0 to 1.5 eV": 0.43}, "shares_at_the_fermi_level_percent": {"Ca 3d": 48, "Ga 4p": 24, "Si 3p": 9, "Ge 4p": 9, "Ga 4s": 5, "the rest": 6}, "states_at_the_fermi_level_per_eV_per_atom_of_its_element": {"Ca 3d": 0.27, "Ga 4s": 0.039, "Ga 4p": 0.2, "Ge 4s": 0.002, "Ge 4p": 0.14, "Si 3p": 0.15}}, "ground_state": {"method": "r²SCAN", "program": "our DFT code", "energy_above_hull_meV_per_atom": 0, "magnetic_order": "none"}, "notes_on_the_results": {"notes": ["Within 1.5 eV of the Fermi level the density of states, per eV and atom and averaged over about 0.1 eV, is highest (0.67) at −1.35 eV. Within 1.5 eV of the Fermi level it is lowest (0.20) at −0.35 eV."]}, "run_times": {"this_property": ["Our DFT code, r²SCAN single point with density of states, 2 runs (7 atoms, 9×9×9 k-mesh, 17×17×17 k-mesh for the density of states): 63 to 66 s each on 16 vCPUs (AMD EPYC).", "Of these, the runs added for the analysis of the shells (methods run: r²SCAN) used 17 vCPU-minutes.", "Of these, the runs added for the analysis of the Fermi level (methods run: r²SCAN) used 18 vCPU-minutes.", "A calculation may also rest on runs that weren't added for it."]}}